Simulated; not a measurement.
{"material": "amorphous SiO₂/largely crystalline HfO₂ with an oxide layer of Al, at 3.6×10¹⁴ cations/cm²", "family": "thinner and thicker dipole layers between amorphous silica and largely crystalline hafnia", "design": {"dopant": "Al", "codopant": null, "share": 50, "cations": 4}, "added_cations_1e14_per_cm2": {"Al": 3.63}, "method": "Learned potentials made this structure. NEP89 quenched the two films, and PET-MAD relaxed them, and then, with every mass set to 25 u, melted the middle of the stack at 5000 K, held it at 3200 K for 4.5 ps, cooled it to 1400 K in 9 ps and then to 100 K, and relaxed it. r²SCAN at 500 eV (PAW, Γ point, dipole correction) then relaxed it for up to 12 steps, towards 0.12 eV/Å. Atoms tagged 0 stayed where the potentials put them, and those tagged 2 moved as one body. The undoped stacks' and crystalline oxides' values were calculated beforehand in the DFT code, with the same PAW files. A threshold shift is the vacuum step of a blank, which is the same stack with a layer of HfO₂, less this stack's. The blank's layer has as many cations as this one. What HSE06 adds to the blank is taken from a blank with eight. No cell was tested for whether bonds still join the silica to the hafnia.", "check_against_measurements": "At this dose the method failed its check. With La, Al and Y, mean shifts from the blank were 0.165 V off, where predicting no shift gives 0.166, though the three came out in the measured order. From the stack with no layer, which wasn't the check's zero, they were 0.05 V off. The measured values were interpolated or scaled from other doses, and the other elements and quantities are unchecked at this one. Measured with Al alone, in other stacks: +40 mV for each 10¹⁴/cm² (Suarez-Segovia et al., IEEE Electron Device Letters), and +0.12 V for 0.56 nm of its oxide (Zheng et al., IEEE Transactions on Electron Devices, 2022).", "limits": "There is no silicon channel, gate metal or fixed charge, and the layer was put at the interface by hand. The potentials have no explicit long-range electrostatics. PET-MAD's energies favour large dipoles more than r²SCAN's do, so it probably exaggerates differences between layers. The slab's free faces can set its gap. The melt's height is fixed by an assumed volume for each oxide, which the added thickness mostly repeats.", "note": "This is one small glass. Its step scatters from glass to glass by 0.6 to 1.2 V, depending on the layer, so only the mean of many is a prediction. A state's shares are as the DFT code divides it among the atoms, and another division would give other shares.", "zero_of_the_shifts": "The blank only adds HfO₂ to HfO₂, which should shift nothing, yet its vacuum step lies 0.21 ± 0.05 V from that of the stack with no layer, for an unknown cause. So the zero of these shifts is unsure by about that much, and those from the blank were mostly more negative than the measured ones.", "threshold_shift_of_all_cells_V": {"mean": 0.254, "standard_error": 0.081, "cells": 128, "mean_from_the_stack_with_no_layer": 0.468}, "r2SCAN": {"vacuum_step_hafnia_less_silica_eV": -1.511, "slab_gap_eV": 4.42, "highest_filled_state_shares": {"O": 0.94, "Si": 0.0, "Hf": 0.05, "Al": 0.01}, "lowest_empty_state_shares": {"O": 0.39, "Si": 0.0, "Hf": 0.6, "Al": 0.0}, "threshold_shift_V": 0.108, "largest_force_left_eV_per_angstrom": 0.074, "dopants": {"Al": {"effective_coordination_number": 3.9, "oxygen_bond_angstrom": 1.763, "share_of_its_oxygens_on_Si": 0.6, "share_of_its_oxygens_on_Hf": 0.47}}, "Si_O_Si_bridges": 41, "oxygens_on_one_Si": 14, "O_O_bonds": 0}, "structure_from_the_learned_potentials": {"cell_angstrom": [10.5, 10.5, 27.0], "elements": "O O O Si O Si Si Si Si O O O Si O O Si O O Si O Si O O Si O Si O Si O Si O O O O O Si O O Si O Si O O O O O O Si O O O O O O O Si O Si Si Si Si O Si O O O O O Si O O O O Hf O Hf Hf O O O O O O O O O Hf Hf O O O Hf O Hf O O O O Hf O Hf O O O Hf O Hf Hf O O O O Hf Hf Hf O Hf Hf O Hf O O O Hf Hf Hf O O O Hf O Hf O O O O O O O O Hf O O O Al O O O O O O Al Al Al", "tags": "1010011110010111110000110000100011111101010100100001000111101011010101002212212212222111212111222221221121112122122111121111221212211121211112221111111111", "positions_angstrom": [[2.823, 4.938, 10.009], [8.64, 5.703, 7.29], [2.25, 9.802, 8.97], [5.654, 4.928, 6.481], [6.681, 10.021, 8.59], [5.959, 0.944, 8.873], [3.334, 5.768, 13.804], [3.627, 6.18, 10.663], [1.529, 4.768, 9.026], [6.353, 4.644, 7.927], [8.553, 8.902, 7.172], [0.156, 0.69, 11.671], [1.719, 0.686, 8.271], [8.206, 0.891, 12.036], [1.063, 2.698, 12.492], [9.244, 7.202, 12.695], [4.49, 0.736, 9.565], [7.985, 7.048, 13.699], [2.967, 1.622, 5.702], [2.766, 3.223, 5.391], [8.082, 9.222, 8.67], [2.188, 3.916, 7.76], [7.381, 7.761, 9.125], [1.41, 1.655, 11.211], [8.873, 7.211, 5.143], [7.969, 4.474, 8.137], [9.904, 9.843, 5.131], [2.728, 4.519, 6.345], [9.083, 3.365, 11.795], [0.227, 0.651, 5.672], [0.451, 7.987, 6.513], [4.494, 1.259, 5.209], [2.973, 1.472, 11.585], [9.152, 9.95, 9.57], [8.305, 4.583, 9.677], [3.12, 8.417, 9.001], [1.374, 1.653, 9.576], [9.445, 5.984, 11.612], [8.563, 2.838, 5.749], [3.751, 9.494, 11.703], [8.208, 5.837, 5.72], [6.741, 1.852, 10.036], [2.876, 1.287, 7.296], [6.374, 2.741, 12.796], [8.455, 3.114, 7.363], [5.592, 3.574, 5.615], [3.7, 6.034, 12.273], [9.53, 8.482, 5.959], [0.432, 0.506, 7.288], [6.58, 5.996, 5.672], [1.726, 0.815, 5.01], [2.731, 7.478, 10.27], [4.114, 5.325, 6.606], [0.811, 6.047, 8.299], [7.326, 1.817, 5.334], [0.532, 6.091, 14.671], [6.251, 8.383, 11.276], [4.085, 0.422, 11.091], [5.919, 7.742, 9.849], [1.43, 6.865, 7.047], [6.801, 1.656, 11.67], [1.761, 5.754, 5.896], [9.451, 4.573, 10.818], [0.364, 4.22, 10.027], [8.563, 4.352, 5.064], [5.154, 6.299, 10.107], [5.712, 1.647, 7.448], [4.729, 8.552, 9.023], [5.797, 2.002, 5.877], [0.107, 7.215, 13.629], [2.737, 7.598, 7.677], [9.898, 2.016, 5.368], [8.292, 2.992, 20.177], [9.766, 9.991, 21.561], [1.585, 4.642, 18.355], [9.768, 2.991, 21.561], [1.929, 8.24, 20.458], [5.443, 8.062, 16.283], [0.562, 4.739, 21.929], [3.042, 6.49, 20.173], [4.347, 10.121, 17.359], [5.763, 6.492, 19.98], [8.621, 1.242, 21.99], [3.37, 4.741, 21.988], [8.29, 6.494, 20.177], [3.52, 1.732, 14.661], [6.343, 2.863, 17.592], [0.554, 6.534, 17.908], [0.561, 8.241, 21.932], [10.019, 0.977, 17.368], [5.762, 9.991, 19.98], [3.419, 8.07, 16.494], [3.897, 4.25, 14.193], [8.321, 4.858, 16.168], [0.515, 2.99, 19.973], [5.81, 1.24, 21.936], [3.044, 2.991, 20.173], [8.621, 8.243, 21.99], [4.516, 2.99, 21.563], [1.982, 9.87, 16.308], [7.179, 1.242, 20.465], [3.368, 1.242, 21.987], [6.814, 4.763, 18.257], [9.597, 1.764, 14.363], [7.181, 4.742, 20.463], [1.222, 6.69, 16.004], [5.94, 6.659, 17.803], [0.56, 9.781, 17.806], [0.513, 9.99, 19.974], [6.74, 8.424, 18.414], [0.513, 6.491, 19.975], [8.622, 4.744, 21.989], [7.126, 8.24, 15.089], [7.177, 8.242, 20.467], [1.931, 4.739, 20.458], [9.94, 8.192, 17.727], [2.099, 3.073, 14.261], [3.107, 1.106, 16.748], [5.866, 9.23, 13.998], [4.513, 9.99, 21.564], [1.962, 8.174, 18.305], [6.426, 4.123, 15.682], [1.438, 2.81, 16.08], [5.451, 2.769, 14.59], [1.93, 1.241, 20.457], [9.766, 6.491, 21.561], [3.523, 7.039, 14.716], [5.81, 4.74, 21.934], [5.546, 0.572, 11.915], [4.514, 6.49, 21.564], [5.765, 2.99, 19.979], [8.598, 1.095, 15.895], [9.855, 5.014, 14.905], [6.844, 1.013, 18.293], [3.368, 8.241, 21.986], [3.989, 6.552, 17.591], [0.561, 1.242, 21.929], [1.865, 1.34, 18.313], [1.742, 5.192, 13.936], [7.521, 6.625, 16.43], [0.323, 3.119, 17.822], [3.041, 9.991, 20.174], [8.29, 9.992, 20.177], [5.809, 8.241, 21.939], [9.682, 2.012, 12.668], [9.236, 8.632, 12.016], [9.742, 4.975, 17.637], [6.605, 1.56, 15.649], [8.277, 9.668, 15.719], [8.493, 2.944, 16.976], [4.504, 2.57, 16.993], [5.347, 9.234, 12.42], [5.895, 9.983, 18.191], [9.278, 10.119, 11.263]]}, "structure_after_r2SCAN": {"cell_angstrom": [10.5, 10.5, 27.0], "elements": "O O O Si O Si Si Si Si O O O Si O O Si O O Si O Si O O Si O Si O Si O Si O O O O O Si O O Si O Si O O O O O O Si O O O O O O O Si O Si Si Si Si O Si O O O O O Si O O O O Hf O Hf Hf O O O O O O O O O Hf Hf O O O Hf O Hf O O O O Hf O Hf O O O Hf O Hf Hf O O O O Hf Hf Hf O Hf Hf O Hf O O O Hf Hf Hf O O O Hf O Hf O O O O O O O O Hf O O O Al O O O O O O Al Al Al", "tags": "1010011110010111110000110000100011111101010100100001000111101011010101002212212212222111212111222221221121112122122111121111221212211121211112221111111111", "positions_angstrom": [[2.771, 4.919, 10.022], [8.64, 5.703, 7.29], [2.242, 9.794, 8.976], [5.654, 4.928, 6.481], [6.681, 10.021, 8.59], [5.979, 0.948, 8.868], [3.624, 5.587, 13.7], [3.664, 6.134, 10.589], [1.512, 4.748, 9.002], [6.353, 4.644, 7.927], [8.553, 8.902, 7.172], [0.305, 0.629, 11.622], [1.719, 0.686, 8.271], [8.354, 0.822, 11.98], [1.174, 2.672, 12.431], [9.488, 7.102, 12.578], [4.532, 0.727, 9.599], [8.219, 6.888, 13.544], [2.967, 1.622, 5.702], [2.766, 3.223, 5.391], [8.082, 9.222, 8.67], [2.188, 3.916, 7.76], [7.383, 7.759, 9.101], [1.54, 1.619, 11.189], [8.873, 7.211, 5.143], [7.969, 4.474, 8.137], [9.904, 9.843, 5.131], [2.728, 4.519, 6.345], [9.166, 3.326, 11.79], [0.227, 0.651, 5.672], [0.451, 7.987, 6.513], [4.494, 1.259, 5.209], [3.095, 1.446, 11.625], [9.178, 9.922, 9.556], [8.286, 4.535, 9.683], [3.123, 8.413, 9.002], [1.473, 1.665, 9.57], [9.638, 5.941, 11.449], [8.563, 2.838, 5.749], [3.831, 9.47, 11.783], [8.208, 5.837, 5.72], [6.817, 1.826, 10.008], [2.876, 1.287, 7.296], [6.537, 2.639, 12.75], [8.455, 3.114, 7.363], [5.592, 3.574, 5.615], [3.911, 5.915, 12.17], [9.53, 8.482, 5.959], [0.432, 0.506, 7.288], [6.58, 5.996, 5.672], [1.726, 0.815, 5.01], [2.771, 7.465, 10.282], [4.114, 5.325, 6.606], [0.811, 6.047, 8.299], [7.326, 1.817, 5.334], [0.8, 5.9, 14.511], [6.224, 8.191, 11.281], [4.204, 0.372, 11.132], [5.913, 7.688, 9.798], [1.43, 6.865, 7.047], [6.941, 1.568, 11.622], [1.761, 5.754, 5.896], [9.495, 4.496, 10.755], [0.343, 4.097, 9.907], [8.563, 4.352, 5.064], [5.138, 6.238, 9.913], [5.712, 1.647, 7.448], [4.732, 8.567, 9.026], [5.797, 2.002, 5.877], [0.364, 7.039, 13.489], [2.737, 7.598, 7.677], [9.898, 2.016, 5.368], [8.748, 2.726, 20.032], [10.222, 9.725, 21.416], [2.003, 4.385, 18.208], [10.224, 2.725, 21.416], [2.385, 7.975, 20.313], [5.825, 7.883, 16.227], [1.018, 4.473, 21.784], [3.498, 6.225, 20.029], [4.756, 9.924, 17.263], [6.219, 6.227, 19.835], [9.077, 0.976, 21.845], [3.826, 4.475, 21.843], [8.746, 6.228, 20.033], [3.823, 1.536, 14.544], [6.738, 2.62, 17.503], [0.954, 6.285, 17.764], [1.017, 7.976, 21.787], [10.418, 0.728, 17.237], [6.218, 9.725, 19.835], [3.816, 7.857, 16.402], [4.187, 4.077, 14.093], [8.669, 4.624, 16.085], [0.972, 2.724, 19.828], [6.266, 0.975, 21.792], [3.5, 2.725, 20.028], [9.078, 7.977, 21.845], [4.972, 2.724, 21.419], [2.392, 9.627, 16.17], [7.635, 0.976, 20.32], [3.825, 0.976, 21.842], [7.268, 4.526, 18.136], [9.838, 1.603, 14.28], [7.637, 4.476, 20.319], [1.499, 6.48, 15.844], [6.337, 6.403, 17.671], [0.968, 9.548, 17.676], [0.969, 9.724, 19.83], [7.173, 8.157, 18.284], [0.97, 6.226, 19.83], [9.078, 4.478, 21.844], [7.432, 8.057, 14.96], [7.633, 7.977, 20.322], [2.387, 4.474, 20.313], [10.355, 7.955, 17.669], [2.406, 2.888, 14.123], [3.507, 0.851, 16.592], [6.111, 9.099, 13.968], [4.969, 9.725, 21.42], [2.394, 7.922, 18.154], [6.763, 3.923, 15.642], [1.761, 2.632, 15.927], [5.728, 2.589, 14.588], [2.386, 0.976, 20.312], [10.222, 6.226, 21.416], [3.882, 6.842, 14.62], [6.267, 4.475, 21.789], [5.71, 0.452, 11.879], [4.97, 6.224, 21.419], [6.221, 2.724, 19.834], [8.929, 0.862, 15.816], [10.132, 4.818, 14.749], [7.286, 0.741, 18.133], [3.824, 7.975, 21.841], [4.391, 6.289, 17.44], [1.017, 0.976, 21.784], [2.285, 1.083, 18.165], [2.035, 5.018, 13.809], [7.885, 6.408, 16.271], [0.718, 2.886, 17.695], [3.497, 9.726, 20.029], [8.746, 9.726, 20.032], [6.265, 7.975, 21.794], [9.825, 1.966, 12.608], [9.477, 8.57, 11.984], [10.147, 4.733, 17.501], [6.966, 1.357, 15.523], [8.642, 9.432, 15.583], [8.844, 2.701, 16.887], [4.902, 2.335, 16.831], [5.44, 9.124, 12.441], [6.328, 9.713, 18.04], [9.431, 10.057, 11.232]]}, "run_times": ["melt and quench of 2 cells with the learned potential PET-MAD, 64 runs (154 atoms): 1,910 to 7,190 s each on 4 vCPUs (AMD EPYC, Intel Xeon).", "r²SCAN relaxation, 128 runs (154 atoms): 103 to 840 s each on 16 vCPUs (AMD EPYC, Intel Xeon).", "HSE06 single point, 4 runs (154 atoms): 361 to 595 s each on 16 vCPUs (AMD EPYC)."]}